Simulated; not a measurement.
{"formula": "Ba3AgO", "space_group": "C2/m", "property": "Bader charges", "method": {"name": "r²SCAN+rVV10, with Bader's analysis of the density", "program": "our DFT code", "known_error": "In our tests on over 100 crystals, our DFT code's and VASP's mean charges of an element differed by 0.01 e in the median, and by about 0.3 e at most, in perchlorates, where our DFT code's match a calculation with all the electrons."}, "notes": ["Sites are numbered by element in the order of the structure's list, and are given only where an element's atoms differ by 0.05 e or more.", "A Bader charge is not an oxidation state: in a salt it's usually smaller, and in an alloy it also counts how the atoms share the space.", "Our own script averages the atoms' charges, and gives any maximum of the density on a bond between two like atoms of a non-metal or metalloid to those atoms.", "Electrons between the atoms, as in an electride, count as an atom's unless the density has a maximum there."], "structure": {"cell": {"a": 14.261, "b": 10.695, "c": 4.922, "beta": 90.84}, "sites": [["Ba", "4i", 0.1068, 0, 0.7944], ["Ba", "8j", 0.1168, 0.3072, 0.2219], ["Ag", "4i", 0.2813, 0, 0.2598], ["O", "4g", 0, 0.1635, 0]], "relaxed_in": "r²SCAN+rVV10", "starting_structure": "a calculated one from the Alexandria database"}, "values": {"mean_charges_e": {"Ba": 1.08, "Ag": -1.76, "O": -1.49}, "charges_of_unlike_sites_e": {"Ba1": 1.18, "Ba2": 1.04}, "mean_basin_volumes_Å3": {"Ba": 36.9, "Ag": 57.0, "O": 20.1}}, "ground_state": {"method": "r²SCAN+rVV10", "program": "our DFT code", "energy_above_hull_meV_per_atom": 107, "magnetic_order": "none"}, "run_times": {"this_property": ["Our DFT code, r²SCAN+rVV10 single point with Bader charges (10 atoms, 240 k-points): 20 s on 16 vCPUs (Intel Xeon)."]}}